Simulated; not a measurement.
{"formula": "CH5MnO4P", "space_group": "Pnma", "property": "phonon spectrum", "method": {"name": "harmonic phonons by finite displacements in r²SCAN+rVV10", "program": "Our DFT code for the forces and phonopy 4.13 for the interpolation, with our own scripts for the force constants and sums", "known_error": "In our tests of r²SCAN, 11 of 136 crystals with a measured structure had an imaginary mode, and in 7 crystals whose lowest mode was at 20i to 73i cm⁻¹, VASP's lay within 9 cm⁻¹ of it."}, "notes": ["The force constants are from frozen waves at 8 distinct wavevectors, on a superlattice that is at least 9 Å across.", "The LO–TO splitting is from Born charges and ε∞ found by perturbation theory in our DFT code with PBEsol+U, on the crystal as relaxed in PBEsol+U, with a U of 3.9 eV on Mn, so the longitudinal modes and the highest frequency are less sure than the rest.", "The optical frequencies at Γ are without the shift of the longitudinal modes.", "The zone's boundary is listed only where a wave doubles the cell.", "A negative frequency is an imaginary one.", "Wavevectors q are in the reciprocal axes of the conventional cell.", "The remaining notes are on the crystal's structure and ground state.", "Without a U, the gap in r²SCAN+rVV10 of a compound with moments on an open d shell can be several times too narrow.", "r²SCAN+rVV10 can choose the wrong magnetic order, or give one to a crystal that really has none."], "caution": "Some of these results are doubtful; see the notes after them.", "values": {"has_imaginary_modes": true, "most_imaginary_frequency_cm-1": -41, "most_imaginary_at": "q = (0, 0, 1/2)", "highest_frequency_cm-1": 3640, "optical_frequencies_at_gamma_cm-1": [19, 22, 42, 78, 84, 102, 105, 107, 109, 118, 120, 121, 126, 129, 130, 136, 144, 149, 152, 158, 159, 161, 168, 170, 181, 184, 190, 210, 211, 212, 215, 219, 219, 221, 222, 225, 226, 231, 235, 240, 242, 279, 281, 281, 285, 299, 300, 306, 313, 313, 316, 319, 323, 345, 347, 361, 363, 364, 364, 366, 368, 467, 471, 473, 475, 504, 508, 511, 527, 532, 532, 555, 556, 719, 723, 729, 739, 743, 746, 747, 749, 769, 782, 786, 787, 864, 864, 879, 880, 883, 883, 894, 894, 967, 973, 974, 993, 993, 1000, 1000, 1004, 1090, 1091, 1104, 1105, 1296, 1296, 1313, 1317, 1423, 1423, 1434, 1434, 1440, 1440, 1464, 1464, 1597, 1598, 1603, 1603, 3034, 3034, 3039, 3039, 3126, 3126, 3131, 3131, 3131, 3131, 3133, 3133, 3565, 3566, 3569, 3570, 3612, 3612, 3613, 3613], "highest_longitudinal_frequency_at_gamma_cm-1": 3640, "frequencies_at_zone_boundary_cm-1": {"q = (0, 0, 1/2)": [-41, -41, -31, -31, 68, 68, 75, 75, 81, 81, 115, 115, 117, 117, 123, 123, 129, 129, 139, 139, 152, 152, 158, 158, 179, 179, 182, 182, 196, 196, 197, 197, 199, 199, 202, 202, 204, 204, 234, 234, 237, 237, 244, 244, 249, 249, 291, 291, 303, 303, 308, 308, 313, 313, 319, 319, 367, 367, 370, 370, 371, 371, 371, 371, 478, 478, 482, 482, 500, 500, 504, 504, 542, 542, 545, 545, 723, 723, 727, 727, 745, 745, 747, 747, 774, 774, 777, 777, 869, 869, 872, 872, 889, 889, 892, 892, 975, 975, 977, 977, 985, 985, 986, 986, 1144, 1144, 1150, 1150, 1300, 1300, 1306, 1306, 1429, 1429, 1435, 1435, 1448, 1448, 1460, 1460, 1608, 1608, 1609, 1609, 3035, 3035, 3041, 3041, 3125, 3125, 3130, 3130, 3132, 3132, 3132, 3132, 3572, 3572, 3574, 3574, 3613, 3613, 3613, 3613], "q = (1/2, 0, 1/2)": [-41, -41, -32, -32, 68, 68, 76, 76, 81, 81, 117, 117, 117, 117, 121, 121, 130, 130, 139, 139, 153, 153, 157, 157, 178, 178, 183, 183, 196, 196, 197, 197, 201, 201, 202, 202, 203, 203, 235, 235, 236, 236, 244, 244, 249, 249, 290, 290, 304, 304, 307, 307, 313, 313, 319, 319, 366, 366, 369, 369, 371, 371, 372, 372, 478, 478, 482, 482, 501, 501, 504, 504, 542, 542, 544, 544, 725, 725, 726, 726, 745, 745, 747, 747, 774, 774, 777, 777, 870, 870, 872, 872, 889, 889, 892, 892, 975, 975, 976, 976, 985, 985, 986, 986, 1144, 1144, 1150, 1150, 1300, 1300, 1306, 1306, 1429, 1429, 1435, 1435, 1448, 1448, 1460, 1460, 1608, 1608, 1608, 1608, 3035, 3035, 3041, 3041, 3125, 3125, 3130, 3130, 3132, 3132, 3132, 3132, 3572, 3572, 3574, 3574, 3613, 3613, 3613, 3613], "q = (1/2, 0, 0)": [14, 14, 15, 15, 29, 29, 81, 81, 106, 106, 106, 106, 120, 120, 123, 123, 130, 130, 140, 140, 150, 150, 158, 158, 163, 163, 177, 177, 187, 187, 211, 211, 213, 213, 220, 220, 222, 222, 225, 225, 233, 233, 242, 242, 280, 280, 284, 284, 300, 300, 312, 312, 317, 317, 322, 322, 346, 346, 363, 363, 364, 364, 367, 367, 469, 469, 475, 475, 510, 510, 528, 528, 532, 532, 556, 556, 725, 725, 743, 743, 744, 744, 749, 749, 782, 782, 787, 787, 864, 864, 880, 880, 883, 883, 894, 894, 974, 974, 993, 993, 1000, 1000, 1004, 1004, 1090, 1090, 1105, 1105, 1296, 1296, 1317, 1317, 1423, 1423, 1434, 1434, 1440, 1440, 1464, 1464, 1598, 1598, 1603, 1603, 3034, 3034, 3039, 3039, 3126, 3126, 3131, 3131, 3131, 3131, 3133, 3133, 3566, 3566, 3570, 3570, 3612, 3612, 3613, 3613], "q = (0, 1/2, 1/2)": [47, 47, 75, 75, 106, 106, 108, 108, 110, 110, 120, 120, 129, 129, 134, 134, 137, 137, 138, 138, 154, 154, 162, 162, 168, 168, 170, 170, 184, 184, 186, 186, 197, 197, 199, 199, 219, 219, 220, 220, 249, 249, 249, 249, 253, 253, 253, 253, 306, 306, 308, 308, 353, 353, 355, 355, 365, 365, 369, 369, 403, 403, 406, 406, 482, 482, 485, 485, 499, 499, 503, 503, 534, 534, 535, 535, 720, 720, 722, 722, 749, 749, 749, 749, 774, 774, 775, 775, 872, 872, 872, 872, 890, 890, 891, 891, 967, 967, 967, 967, 1005, 1005, 1005, 1005, 1138, 1138, 1138, 1138, 1301, 1301, 1301, 1301, 1432, 1432, 1432, 1432, 1455, 1455, 1455, 1455, 1587, 1587, 1587, 1587, 3038, 3038, 3038, 3038, 3126, 3126, 3127, 3127, 3133, 3133, 3133, 3133, 3569, 3569, 3569, 3569, 3617, 3617, 3617, 3617], "q = (1/2, 1/2, 0)": [49, 49, 49, 49, 62, 62, 62, 62, 111, 111, 111, 111, 134, 134, 134, 134, 141, 141, 141, 141, 157, 157, 157, 157, 190, 190, 190, 190, 203, 203, 203, 203, 213, 213, 213, 213, 243, 243, 243, 243, 253, 253, 253, 253, 254, 254, 254, 254, 300, 300, 300, 300, 316, 316, 316, 316, 368, 368, 368, 368, 376, 376, 376, 376, 472, 472, 472, 472, 505, 505, 505, 505, 547, 547, 547, 547, 723, 723, 723, 723, 746, 746, 746, 746, 780, 780, 780, 780, 872, 872, 872, 872, 889, 889, 889, 889, 975, 975, 975, 975, 1032, 1032, 1032, 1032, 1106, 1106, 1106, 1106, 1304, 1304, 1304, 1304, 1424, 1424, 1424, 1424, 1456, 1456, 1456, 1456, 1590, 1590, 1590, 1590, 3037, 3037, 3037, 3037, 3128, 3128, 3128, 3128, 3133, 3133, 3133, 3133, 3566, 3566, 3566, 3566, 3626, 3626, 3626, 3626], "q = (0, 1/2, 0)": [50, 50, 51, 51, 61, 61, 61, 61, 110, 110, 112, 112, 131, 131, 136, 136, 140, 140, 142, 142, 156, 156, 158, 158, 189, 189, 191, 191, 201, 201, 204, 204, 213, 213, 214, 214, 243, 243, 243, 243, 252, 252, 253, 253, 254, 254, 255, 255, 299, 299, 300, 300, 315, 315, 318, 318, 367, 367, 369, 369, 373, 373, 379, 379, 471, 471, 474, 474, 503, 503, 507, 507, 547, 547, 548, 548, 720, 720, 726, 726, 745, 745, 746, 746, 779, 779, 781, 781, 872, 872, 872, 872, 889, 889, 889, 889, 975, 975, 975, 975, 1031, 1031, 1034, 1034, 1106, 1106, 1106, 1106, 1303, 1303, 1304, 1304, 1424, 1424, 1424, 1424, 1456, 1456, 1456, 1456, 1589, 1589, 1590, 1590, 3037, 3037, 3037, 3037, 3128, 3128, 3128, 3128, 3133, 3133, 3133, 3133, 3566, 3566, 3566, 3566, 3626, 3626, 3626, 3626], "q = (1/2, 1/2, 1/2)": [60, 60, 60, 60, 108, 108, 108, 108, 116, 116, 116, 116, 131, 131, 131, 131, 138, 138, 138, 138, 157, 157, 157, 157, 171, 171, 171, 171, 184, 184, 184, 184, 198, 198, 198, 198, 220, 220, 220, 220, 249, 249, 249, 249, 253, 253, 253, 253, 307, 307, 307, 307, 354, 354, 354, 354, 367, 367, 367, 367, 405, 405, 405, 405, 483, 483, 483, 483, 502, 502, 502, 502, 535, 535, 535, 535, 721, 721, 721, 721, 749, 749, 749, 749, 775, 775, 775, 775, 872, 872, 872, 872, 891, 891, 891, 891, 967, 967, 967, 967, 1005, 1005, 1005, 1005, 1138, 1138, 1138, 1138, 1301, 1301, 1301, 1301, 1432, 1432, 1432, 1432, 1455, 1455, 1455, 1455, 1587, 1587, 1587, 1587, 3038, 3038, 3038, 3038, 3127, 3127, 3127, 3127, 3133, 3133, 3133, 3133, 3569, 3569, 3569, 3569, 3617, 3617, 3617, 3617]}, "dispersion_cm-1": {"(ζ, 0, 0)": {"ζ = 0": [0, 0, 0, 19, 22, 42, 78, 84, 102, 105, 107, 109, 118, 119, 121, 126, 129, "…", 3569, 3570, 3612, 3612, 3613, 3613], "ζ = 1/4*": [7, 8, 15, 18, 21, 39, 79, 83, 103, 105, 107, 108, 120, 120, 121, "…", 3570, 3570, 3612, 3612, 3613, 3613], "ζ = 1/2": [14, 14, 15, 15, 29, 29, 81, 81, 106, 106, 106, 106, 120, 120, 123, 123, 130, 130, 140, 140, 150, 150, 158, 158, 163, 163, 177, 177, 187, 187, "…", 3133, 3133, 3566, 3566, 3570, 3570, 3612, 3612, 3613, 3613]}, "(0, ζ, 0)": {"ζ = 0": [0, 0, 0, 19, 22, 42, 78, 87, 102, 105, 107, 109, 118, 119, 121, 126, 129, "…", 3569, 3570, 3612, 3613, 3613, 3640], "ζ = 5/24*": [-19, 15, 20, 28, 63, 70, 92, 92, 94, 98, 104, 114, 121, 124, 125, "…", 3569, 3616, 3619, 3620, 3637], "ζ = 1/4*": [-17, 16, 26, 28, 70, 78, 89, 93, 96, 96, 104, 114, 122, 126, 127, "…", 3569, 3618, 3620, 3622, 3636], "ζ = 1/2": [50, 50, 51, 51, 61, 61, 61, 61, 110, 110, 112, 112, 131, 131, 136, 136, 140, 140, 142, 142, 156, 156, 158, 158, 189, 189, 191, 191, 201, 201, 204, 204, "…", 3133, 3133, 3566, 3566, 3566, 3566, 3626, 3626, 3626, 3626]}, "(0, 0, ζ)": {"ζ = 0": [0, 0, 0, 19, 22, 42, 78, 84, 102, 105, 109, 111, 118, 119, 121, 126, 129, "…", 3570, 3583, 3612, 3612, 3613, 3613], "ζ = 1/4*": [-32, -26, 35, 41, 73, 75, 82, 83, 83, 89, 106, 113, 114, 120, 121, "…", 3579, 3613, 3613, 3613, 3613], "ζ = 5/12*": [-47, -39, 7, 30, 57, 67, 78, 79, 81, 82, 115, 115, 117, 118, 122, 123, "…", 3575, 3613, 3613, 3613, 3613], "ζ = 1/2": [-41, -41, -31, -31, 68, 68, 75, 75, 81, 81, 115, 115, 117, 117, 123, 123, 129, 129, 139, 139, 152, 152, 158, 158, 179, 179, 182, 182, 196, 196, "…", 3132, 3132, 3572, 3572, 3574, 3574, 3613, 3613, 3613, 3613]}}, "density_of_states": {"bin_width_cm-1": 200, "percent_of_modes": [21, 23, 8, 8, 9, 4, 3, 7, 1, 0, 0, 0, 0, 0, 0, 8, 0, 3, 3], "percent_imaginary": 0.3}, "mean_frequency_cm-1": null, "zero_point_energy_meV_per_atom": null, "vibrational_entropy_J_per_K_mol_atoms": null, "isochoric_heat_capacity_J_per_K_mol_atoms": null}, "structure": {"cell": {"a": 16.972, "b": 5.778, "c": 4.82}, "sites": [["Mn", "4c", 0.2359, 0.25, 0.1777], ["H", "4c", 0.4645, 0.25, 0.0321], ["H", "8d", 0.018, 0.5969, 0.2178], ["H", "8d", 0.1472, 0.116, 0.7302], ["C", "4c", 0.4547, 0.25, 0.8084], ["P", "4c", 0.3513, 0.25, 0.7391], ["O", "4c", 0.1443, 0.25, 0.8525], ["O", "4c", 0.3381, 0.25, 0.4285], ["O", "8d", 0.186, 0.5362, 0.3839]], "relaxed_in": "r²SCAN+rVV10", "starting_structure": "a calculated one from the Materials Project"}, "ground_state": {"method": "r²SCAN+rVV10", "program": "our DFT code", "energy_above_hull_meV_per_atom": 40, "magnetic_order": "antiferromagnetic"}, "notes_on_the_results": {"notes": ["There are imaginary modes at 2 of the 8 wavevectors that were calculated. The lowest calculated mode is 41i cm⁻¹ at q = (0, 0, 1/2). It has 58% of its kinetic energy on O, 15% on P, 14% on Mn and 13% on H, and moves the atoms mostly along b. H moves furthest. So the crystal would distort at 0 K, unless zero-point motion prevents it. Heat can make such a structure stable, which harmonic phonons can't show.", "The sums over the modes don't count as values, since they need every mode to be real. With every imaginary mode, which is 0.3% of all, taken as a real one of the same size, the sums over the zone give a mean frequency of 951 cm⁻¹, a zero-point energy of 176.9 meV per atom, and at 298 K an entropy of 14.3 and a heat capacity of 13.0 J/(K·mol of atoms). The lowest gap in the spectrum runs from 406 to 467 cm⁻¹.", "The forces are those of its calculated antiferromagnetic order at 0 K.", "The dispersion's lines are in the reciprocal axes of the conventional cell, and run from Γ up to the wave that doubles the primitive cell. A point with * is interpolated, which is least sure for the lowest branches, and can make a real mode imaginary. At ζ = 0 the longitudinal modes have their shift for that direction. On a superlattice under 10 Å across, a low mode with * can be off by half or more, as one was in our test of HfVGe. A mode with * that lies below the lowest calculated one may be the interpolation's own error. Only the lowest and the highest modes are listed, and … stands for the rest.", "The remaining notes are on the crystal's structure and ground state.", "The crystal's relaxation began in space group Pna2_1 with 48 atoms in the primitive cell, and ended within 0.03 Å of the higher symmetry of space group Pnma."]}, "run_times": {"this_property": ["Our DFT code, r²SCAN+rVV10 single point, 179 runs (spin-polarised): from 33 s (48 atoms, 64 k-points) to 2.0 min (96 atoms, 32 k-points) on 16 vCPUs (AMD EPYC), summing to 3.6 h.", "Our DFT code, PBEsol+U single point (48 atoms, 18 k-points, spin-polarised): 27 s on 4 vCPUs (AMD EPYC).", "Our DFT code, PBEsol+U relaxation, 3 runs (48 atoms, spin-polarised): from 19 s (18 k-points, 2 steps) to 71 s (18 k-points, 17 steps) on 16 vCPUs (AMD EPYC), summing to 2.2 min.", "Our DFT code, PBEsol+U single point with band energies, 3 runs (48 atoms, 100 k-points, spin-polarised): from 39 s (bands at 8 k-points) to 57 s (bands at 43 k-points) on 16 vCPUs (AMD EPYC), summing to 2.5 min.", "Our DFT code, PBEsol+U DFPT permittivity and Born charges with their ground state (48 atoms, 18 k-points, further k-points of its own for the field's response, spin-polarised): 74 s on 16 vCPUs (AMD EPYC).", "phonopy, phonon spectrum and thermal properties from given force constants (48 atoms): 13 s on 4 vCPUs (AMD EPYC).", "phonopy, phonon density of states from given force constants (48 atoms): 4 s on 4 vCPUs (AMD EPYC).", "phonopy, phonon dispersion from given force constants (48 atoms): 3 s on 4 vCPUs (AMD EPYC).", "Together these used 60 vCPU-hours."]}}